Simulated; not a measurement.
{"formula": "Mg14CoMnO16", "space_group": "P4/mmm", "property": "orbital make-up of the electronic states", "method": {"name": "r²SCAN+U (U = 2.3 eV on Co and 1.7 eV on Mn), with Löwdin's projections of the states", "program": "our DFT code", "known_error": "In our tests on eleven compounds of Cr to Ni, VASP's U, which acts on other orbitals than our DFT code's, gave the d states 1 to 9 points more of the valence edge, in one made the lowest empty state another band's, and moved the d states' centre up by up to 0.4 eV and the anion's p down by up to 0.6 in the five where those were compared, while another choice of orbitals often changes a share by 10 to 60% of itself."}, "notes": ["Our DFT code projects the states on free atoms' orbitals, made orthogonal by Löwdin's method, and our own script averages over energy, so counts and shares are approximate.", "A shell's centre is the mean energy of the middle 80% of its filled states, over all its element's atoms, and its marks are the means around their 10% and 90% points. Its count includes its share of the bonds, so a formally empty shell has one too.", "What a shell has below the lowest energy that is counted, as in the 2s bands of N, O and F, is left out, so its count can be short.", "Energies are from the valence-band top, and states are counted down to −12 eV. A shell may have gaps between its marks, so its centre is a mean and needn't be a level. Weight in a distant band can pull a mark far out, and the centre too.", "The U lowers the filled states of the shell that it acts on and raises the empty ones, so these figures depend on its size.", "The shares of the highest filled and the lowest empty state are means over any states that are degenerate with them. Those within 0.3 eV can differ, since a flatter band nearby can outweigh that state.", "The rest of the states lies in shells that aren't named, such as most elements' outer s, or in no orbital, as between the atoms. Most metals' empty p shells aren't projected on, so their neighbours' counts and shares take in part of that weight.", "The remaining notes are on the crystal's structure and ground state.", "In our tests on oxides, the gap in r²SCAN with a U missed measured ones by 0.5 eV on average, and was about as often too wide as too narrow.", "r²SCAN+U can choose the wrong magnetic order, or give one to a crystal that really has none."], "caution": "The crystal's structure or ground state is in some doubt; see the notes after the results.", "structure": {"cell": {"a": 8.454, "c": 4.227}, "sites": [["Mg", "2e", 0, 0.5, 0.5], ["Mg", "4k", 0.2488, 0.2488, 0.5], ["Mg", "4l", 0.2497, 0, 0], ["Mg", "4n", 0.2477, 0.5, 0], ["Co", "1b", 0, 0, 0.5], ["Mn", "1d", 0.5, 0.5, 0.5], ["O", "1a", 0, 0, 0], ["O", "1c", 0.5, 0.5, 0], ["O", "2f", 0, 0.5, 0], ["O", "4j", 0.2499, 0.2499, 0], ["O", "4m", 0.2519, 0, 0.5], ["O", "4o", 0.2428, 0.5, 0.5]], "relaxed_in": "r²SCAN+U (U = 2.3 eV on Co and 1.7 eV on Mn)", "starting_structure": "a calculated one from the Materials Project"}, "values": {"filled_shells": {"Co 3d": {"electrons_per_atom": 7.2, "centre_eV": -3.6, "lower_mark_eV": -6.3, "upper_mark_eV": -1.3}, "Mn 3d": {"electrons_per_atom": 5.2, "centre_eV": -2.57, "lower_mark_eV": -5.6, "upper_mark_eV": -0.2}, "O 2p": {"electrons_per_atom": 5.5, "centre_eV": -3.99, "lower_mark_eV": -6.0, "upper_mark_eV": -2.5}}, "shares_within_0.3_eV_of_the_valence_band_top_percent": {"Mn 3d": 56, "O 2p": 39, "the rest": 4}, "shares_within_0.3_eV_of_the_conduction_band_bottom_percent": {"Co 3d": 93, "O 2p": 5, "the rest": 2}, "shares_of_the_highest_filled_state_percent": {"Mn 3d": 55, "O 2p": 42, "the rest": 4}, "shares_of_the_lowest_empty_state_percent": {"Co 3d": 93, "O 2p": 4, "the rest": 2}}, "ground_state": {"method": "r²SCAN+U", "program": "our DFT code", "energy_above_hull_meV_per_atom": 9, "magnetic_order": "antiferromagnetic"}, "notes_on_the_results": {"notes": ["The remaining notes are on the crystal's structure and ground state.", "The lowest calculated mixture of competing phases rests on the fitted energy of Co, with which that metal's compounds are usually off by 0.1 eV for each of its atoms, and seldom by over 0.3. Alloys and other metal-rich compounds of Co are left out in r²SCAN+U, and one of them might lower the mixture.", "The electrons with a U may settle in several states, and this is the lowest that a search found in this cell."]}, "run_times": {"this_property": ["Our DFT code, r²SCAN+U single point with density of states (64 atoms, 3×3×3 k-mesh, 7×7×7 k-mesh for the density of states, spin-polarised): 4.3 min on 16 vCPUs (AMD EPYC)."]}}